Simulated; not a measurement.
{"title": "A matched pair for the selective deposition of Ru: Ru(tmm)(CO)₃, with EtOH as the inhibitor, on Ru(0001) and on Al₂O₃", "precursor": "Ru(tmm)(CO)₃ [tricarbonyl(trimethylenemethane)ruthenium]", "inhibitor": "EtOH [ethanol]", "co-reactant": "H₂ [hydrogen]", "series": ["Selective deposition: Ru(tmm)(CO)₃ [tricarbonyl(trimethylenemethane)ruthenium], after each inhibitor, on two surfaces. The first is bare Ru(0001), and the second is amorphous Al₂O₃ with 7.2 OH per nm²", "Selective deposition: Ru(tmm)(CO)₃ [tricarbonyl(trimethylenemethane)ruthenium], after EtOH [ethanol], on two surfaces. The first is bare Ru(0001), and the second is each member in turn"], "method": "Plane-wave PAW DFT, on periodic slabs. Learned potentials quenched any glass and proposed the poses and paths, and r²SCAN+rVV10 refined the lowest, so it gives the structures, bond lengths and charges. The other functionals' energies are single points on those structures, with hybrids only where the slab has a gap. A lower pose or path may exist, and only a few sorts of first reaction were searched. On a layer those were up to three sorts at what is left of the surface, and one attack on the inhibitor.", "known_errors": "Such calculations failed our test of whether they predict a measured selectivity. A kinetic rule, which we fixed beforehand, turned their energies into a call of growth on one surface, on the other, or with no selectivity. It was right for 22 of 50 published cases (44%), where always saying “no selectivity” is right for 25. Of the 25 selective cases it got 6 and had 3 backwards, and it called 9 of the other 25 selective. Where all the functionals agreed it was right for 19 of 38. On 24 further cases it got 11, as does that same guess. This tests the slabs, the energies and that rule together, and says nothing of any one energy's accuracy. The simpler comparisons of rates that are given here weren't tested themselves, and neither they nor the methods' agreement should be read as a forecast of whether or where a film grows. Each surface is one small, ideal patch, which is taken to stay as it is. A rate is that of the most reactive site that was found, however scarce, so a face with few such sites can seem as reactive as one with many. Steps, grain boundaries, dirt, later reactions, the precursor's decomposition in the gas and the growth of nuclei are left out, so a ratio of first steps' rates isn't a film's selectivity. This method's transition states missed our check against measurements: r²SCAN+rVV10 put 18 of 19, mostly of small molecules on silicon and metals, lower against the gas than experiments do, and was off by 0.38 eV on average (76% of their mean size, or 3.7 decades in a rate at 250 °C), and rev-vdW-DF2 by 0.30 eV (59%). A second check judged r²SCAN+rVV10's mean errors by pass marks that we fixed beforehand. Its measurements are mostly of small molecules, and its desorptions mostly of weakly bound ones, near 200 K. The 55 free-energy barriers to desorption from metals were 22% off, mostly too high, which passes, but is no better than guessing one value for all (rev-vdW-DF2 was 30% off, mostly too low, and misses). Without Au and Ag r²SCAN+rVV10's error is 32%, which would miss. The 31 on bare oxides and graphite were 18% off, which passes (rev-vdW-DF2 was 29% off, and misses). The 20 prefactors of desorption were 1.5 decades off, mostly too high, which only just passes, but is no better than guessing one value for all. The 16 free-energy barriers to a first reaction on metals were 26% off, mostly too low, which misses (rev-vdW-DF2 was 26% off, mostly too low, and misses). The 14 free-energy barriers to a layer's decomposition on metals were 51% off, mostly too high, which misses, and is no better than guessing one value for all (rev-vdW-DF2 was 50% off, and misses). The worst was four times too high, in a perfect layer that left its fragments no free site, and 3 more layers gave no value. The 10 chances that a precursor reacts at a collision were 4.2 decades off, too high in 8, which misses, and is no better than guessing one value for all (rev-vdW-DF2 was 4.0 decades off, too high in 8, and misses). About half of those references are our estimates from the dose that saturates a face, whereas the calculation is for its best site. The 12 chances that H₂ or CH₄ reacts at a collision with a metal were 1.6 decades off, too high in 12, which passes (rev-vdW-DF2 was 1.0 decades off, too high in 10, and passes). The 43 full layers' densities were 27% off, which misses. On metals the outcome was right for 42 of 43 molecules that react on heating, and 18 of 27 that leave whole, which misses. Another 5 of its slowest cases hadn't ended. No rate was checked for a precursor of Mo, Ru or Hf, on a native oxide, or for any precursor on a layer. The Al₂O₃ slab isn't in its lowest form. The values here count from the slab as it was prepared, unless they say otherwise.", "definitions": "Energies are electronic ones, in eV, with no zero-point term. A binding energy, a top and a reaction energy count from the surface and the molecule apart, and are negative where they lie lower. A reaction's top is its highest saddle, or what stands in for one, and its products may lie higher still. Its barrier is that top above the whole molecule's bound state, as it's given. No barrier was searched between that state and the gas or a path's start, so the desorption barrier is taken as the binding's size. A reaction's values are those of the site where its path was followed, and its product may lie lower at another. A table of the fastest reaction's rates takes each method's own fastest at each temperature. But on a layer each reaction's way in from the gas was followed too, and gives the top where it's the harder step. A layer's loss counts from the intact layer, with any co-reactant apart. It's that of one of the better-held molecules, so a weaker one may go sooner, and the last ones later. A method that has no value for it is given r²SCAN+rVV10's in the fates. Those and the uptakes are a freshly dosed layer's, before any co-reactant. A star marks what is bound to the surface, and ·H a molecule or ligand that has taken up a hydrogen.", "rates": {"about": "Rates are by transition-state theory, from each named method's energies on r²SCAN+rVV10's structures, with a value for each temperature. The spread is the range of the methods' logarithms. rev-vdW-DF2 and optB88-vdW are close kin, so their agreement shows little. Gases are ideal, with their translation, rigid rotation, symmetry number and spin. Calculated vibrations are r²SCAN+rVV10's harmonic ones, of the whole molecule and of the surface's light atoms that it engages. A small imaginary one counts as real, and any under 50 cm⁻¹ is raised to that. Vibrations from the clean face are r²SCAN+rVV10's harmonic ones for the same sort of state without the inhibitor, so they leave out any entropy that crowding takes. Estimated vibrations come from a rule of ours, which turns a gas's rigid motions into soft vibrations and is fitted to calculated ones, so their prefactors are only typical ones. On 919 calculated states, most of them outside that fit, it misses the free energy's thermal part by 12% on average (about 13-fold in a rate at 280 °C), and by far more with bulky ligands, so it's shifted to match a like calculated state where there is one. For a bulky precursor that is bonded or reacting on an insulator's layer, that shift instead comes from fits of ours to how tightly its structure is held, made on about 4,000 calculated states. With each face left out in turn, they miss those states' thermal part by 5% on average (about threefold in a rate at 250 °C). They're less sure in the most crowded states, and at a top that is no saddle. On a conductor's layer the same fits are used, and are less sure, since they were made on insulators. They're corrected there by half of their mean miss on the clean face, for that precursor or else for others. Every site is taken to cover 0.2 nm², to match the calculated one, to ignore its neighbours and to trap each molecule that strikes it while it's empty. Desorption follows from that by detailed balance. “At once” marks a constant over kT/h, about 10¹³ s⁻¹, where this theory fails and no spread is given. A reaction's rate is how fast an unreacted site is converted for good, if that were its only reaction. A product can fall back until its by-product leaves, or until a further step uses it up, which is assumed to take a second. Only the time that a site spends unreacted is counted, unless a reaction's note says otherwise, so a rate can exceed that step's. A layer's group that leaves as a molecule counts as lost only once it's in the gas. An H atom that splits off an arriving molecule on a metal is assumed not to return. The rate includes the wait for a molecule, so it can't exceed the collisions, and methods that all reach that limit may still differ on the barrier. Tunnelling, other conformers and a weakly bound molecule's free gliding are left out, so the spread isn't the whole error. These are single steps on an ideal face, and not rates of growth.", "celsius": [150, 250, 350], "pressures_Pa": {"precursor": 10, "inhibitor": 100, "co-reactant": 100}}, "surfaces": {"Ru(0001)": {"is": "bare Ru(0001)", "work_function_eV": {"r²SCAN+rVV10": 5.15}}, "Al₂O₃": {"is": "amorphous Al₂O₃ with 7.2 OH per nm²", "note": "This is one patch of 1.1 nm² of one glass, whose sites differ from each other and from other patches'.", "slab's_band_edges_from_the_vacuum_eV": {"r²SCAN+rVV10": {"highest_filled": -6.72, "lowest_empty": -2.14}, "HSE06-D3(BJ)": {"lowest_empty": -1.92}}}}, "precursor_on_the_clean_surfaces": {"Ru(0001)": {"cell": "1.01 nm², 64 atoms before the gas, 3×3 k-points and 540 eV", "doubts": ["Some of these results are doubtful; see the notes after them."], "whole_molecule": {"held_by": "10 bonds between its C and the face's Ru, 3 bonds between its Ru and the face's Ru and 1 bond between its O and the face's Ru", "shortest_distances_Å": {"its C to the face's Ru": 2.0, "its Ru to the face's Ru": 2.66, "its O to the face's Ru": 2.19}, "its_most_stretched_bond": "Ru–C, by 61%", "bader_charge_of_the_bound_molecule_e": -1.39, "binding_energy_eV": {"r²SCAN+rVV10": -4.17, "rev-vdW-DF2": -3.54, "optB88-vdW": -3.2, "spread": "0.97 eV (23%)"}, "vibrations": "calculated", "desorption": {"log10_prefactor_per_second_at_250_C": 18.9, "log10_rate_constant_per_second": {"r²SCAN+rVV10": [-32.3, -22.5, -15.8], "rev-vdW-DF2": [-24.7, -16.3, -10.7], "optB88-vdW": [-20.7, -13.1, -8.0], "spread": [11.6, 9.4, 7.8]}}}, "fastest_reaction_by_r²SCAN+rVV10_at_250_C": {"equation": "Ru(tmm)(CO)₃ → C₇H₅O₃Ru* + H*, by C–H scission", "doubts": ["Its top is the highest structure on the lowest way through all that DFT's search calculated, and may be no true saddle.", "Some of these results are doubtful; see the notes after them."], "sort": "scission of one of its C–H bonds", "lengths_at_its_top_Å": {"C–H, parting": 1.57}, "bader_charge_of_the_gas's_atoms_at_its_end_e": -1.74, "vibrations": "calculated", "log10_prefactor_per_second_at_250_C": 13.1, "notes_on_the_results": {"doubts": ["An approximate top stands in for its transition state, so its rate is rough."]}}, "other_reactions": [{"equation": "Ru(tmm)(CO)₃ → Ru(tmm)(CO)₂* + CO*", "doubts": ["Some of these results are doubtful; see the notes after them."], "notes_on_the_results": {"doubts": ["At 250 °C its product mostly falls back.", "Its top has no imaginary vibration among the atoms that were moved, so it's very flat, or needs more of the face to move.", "Its reaction energy is that of a lower form of the product, to which no way was calculated."]}}], "notes_on_the_results": {"doubts": ["The bound molecule has a bond far longer than in the gas (Ru–C, by 61%), so it's only loosely called whole. Its binding, and the barriers that count from it, are those of a molecule that has already opened or partly come apart."]}}, "Al₂O₃": {"cell": "1.11 nm², 111 atoms before the gas, 1×1 k-points and 540 eV", "whole_molecule": {"held_by": "1 bond between its O and the face's Al", "shortest_distances_Å": {"its O to the face's Al": 2.36}, "bader_charge_of_the_bound_molecule_e": 0.01, "binding_energy_eV": {"r²SCAN+rVV10": -0.78, "rev-vdW-DF2": -0.67, "optB88-vdW": -0.9, "HSE06-D3(BJ)": -0.84, "ωB97M-V": -0.81, "spread": "0.23 eV (29%)"}, "vibrations": "calculated", "desorption": {"log10_prefactor_per_second_at_250_C": 17.4, "log10_rate_constant_per_second": {"r²SCAN+rVV10": [9.4, 11.0, 12.0], "rev-vdW-DF2": [10.7, 12.0, 12.9], "optB88-vdW": [8.0, 9.8, 11.0], "HSE06-D3(BJ)": [8.8, 10.4, 11.5], "ωB97M-V": [9.1, 10.7, 11.8], "spread": [2.7, 2.2, 1.9]}}}, "fastest_reaction_by_r²SCAN+rVV10_at_250_C": {"equation": "O–H* + Ru(tmm)(CO)₃ → O–Ru(CO)₃(tmm·H)* (one of its paths)", "sort": "addition of the face's O–H to its tmm ligand and its Ru", "lengths_at_its_top_Å": {"O–H, parting": 1.19, "H–C, forming": 1.5, "Ru–O, forming": 2.18}, "bader_charge_of_the_gas's_atoms_at_its_end_e": 0.59, "vibrations": "calculated", "log10_prefactor_per_second_at_250_C": 11.8, "notes_on_the_results": {"doubts": ["A neighbouring proton served, and at the path's end its group hasn't got the reacting group's own in return."]}}, "other_reactions": [{"equation": "O–H* + Ru(tmm)(CO)₃ → O–Ru(CO)₃(tmm·H)* (one of its paths)", "doubts": ["Some of these results are doubtful; see the notes after them."], "notes_on_the_results": {"doubts": ["At 250 °C its product mostly falls back.", "A path with a saddle 0.27 eV lower was passed over, for its poorer product or its other stages.", "Its reaction energy is that of a lower form of the product, to which no way was calculated."]}}, {"equation": "Ru(tmm)(CO)₃ → Ru(tmm)(CO)₂* + CO", "r²SCAN+rVV10": {"reaction_energy_with_the_by_product_in_the_gas_eV": 0.58}, "notes_on_the_results": {"doubts": ["A path with a saddle 0.58 eV lower was passed over, for its poorer product or its other stages."]}}]}}, "inhibitor_on_the_clean_surfaces": {"Ru(0001)": {"cell": "1.01 nm², 64 atoms before the gas, 3×3 k-points and 540 eV", "whole_molecule": {"held_by": "1 bond between its O and the face's Ru", "shortest_distances_Å": {"its O to the face's Ru": 2.25}, "bader_charge_of_the_bound_molecule_e": 0.02, "binding_energy_eV": {"r²SCAN+rVV10": -1.01, "rev-vdW-DF2": -0.82, "optB88-vdW": -0.85, "spread": "0.19 eV (19%)"}, "vibrations": "calculated", "desorption": {"log10_prefactor_per_second_at_250_C": 16.4, "log10_rate_constant_per_second": {"r²SCAN+rVV10": [5.4, 7.5, 8.9], "rev-vdW-DF2": [9.3, 10.5], "optB88-vdW": [7.2, 9.0, 10.2]}}}, "fastest_reaction_by_r²SCAN+rVV10_at_250_C": {"equation": "EtOH → C₂H₅O* + H*, by C–H scission", "doubts": ["Some of these results are doubtful; see the notes after them."], "sort": "scission of one of its C–H bonds", "lengths_at_its_top_Å": {"C–H, parting": 1.52}, "bader_charge_of_the_gas's_atoms_at_its_end_e": -0.55, "reaction_energy_eV": {"r²SCAN+rVV10": -1.32, "rev-vdW-DF2": -1.01, "optB88-vdW": -0.89, "spread": "0.43 eV (33%)"}, "vibrations": "calculated", "log10_prefactor_per_second_at_250_C": 12.0, "notes_on_the_results": {"doubts": ["By r²SCAN+rVV10 at 250 °C its H could return within a second, so its rate holds only if that H is carried off."]}}, "other_reactions": [{"equation": "EtOH → OEt* + H*, by O–H scission", "r²SCAN+rVV10": {"reaction_energy_eV": -1.74}}]}, "Al₂O₃": {"cell": "1.11 nm², 111 atoms before the gas, 1×1 k-points and 540 eV", "whole_molecule": {"held_by": "1 bond between its O and the face's Al", "shortest_distances_Å": {"its O to the face's Al": 1.98}, "bader_charge_of_the_bound_molecule_e": 0.0, "binding_energy_eV": {"r²SCAN+rVV10": -1.18, "rev-vdW-DF2": -1.04, "optB88-vdW": -1.17, "HSE06-D3(BJ)": -1.09, "ωB97M-V": -1.19, "spread": "0.15 eV (13%)"}, "vibrations": "calculated", "desorption": {"log10_prefactor_per_second_at_250_C": 17.2, "log10_rate_constant_per_second": {"r²SCAN+rVV10": [4.7, 7.1, 8.7], "rev-vdW-DF2": [6.4, 8.5, 9.9], "optB88-vdW": [4.7, 7.2, 8.8], "HSE06-D3(BJ)": [5.7, 7.9, 9.4], "ωB97M-V": [4.5, 6.9, 8.6], "spread": [1.9, 1.6, 1.3]}}}, "fastest_reaction_by_r²SCAN+rVV10_at_250_C": {"equation": "OH* + EtOH → OEt* + H₂O", "sort": "condensation of its O–H with the face's O–H group", "lengths_at_its_top_Å": {"O–H, parting": 1.15, "H–O, forming": 1.29, "Al–O, forming": 1.87}, "desorption_barrier_of_the_by_product_eV": {"r²SCAN+rVV10": 0.51, "rev-vdW-DF2": 0.41, "optB88-vdW": 0.46, "HSE06-D3(BJ)": 0.42, "ωB97M-V": 0.49, "spread": "0.10 eV (20%)"}, "vibrations": "calculated", "log10_prefactor_per_second_at_250_C": 12.7}, "other_reactions": [{"equation": "EtOH → OEt* + H*, by O–H scission", "doubts": ["Some of these results are doubtful; see the notes after them."], "r²SCAN+rVV10": {"reaction_energy_eV": -0.61}, "notes_on_the_results": {"doubts": ["At 250 °C its product mostly falls back.", "Its product is only a shoulder just past the saddle, and no settled form of it was found."]}}]}}, "inhibitor_layers": {"Ru(0001)": {"form": "a layer of C₂H₅O from EtOH, held by O–Ru bonds (EtOH → C₂H₅O* + ½ H₂)", "molecules_in_the_cell": 9, "molecules_per_nm2": 5.7, "height_Å": 4.6, "bonds_to_the_face": {"O–Ru": {"mean_Å": 2.17}}, "share_of_the_face_hidden_from_above": 0.93, "widest_opening_from_above_Å": 1.1, "widest_opening_with_one_missing_Å": 1.6, "energy_of_adding_the_first_eV": {"r²SCAN+rVV10": -1.15, "rev-vdW-DF2": -1.01, "optB88-vdW": -1.08, "spread": "0.14 eV (12%)"}, "loss_by_heat": {"equation": "C₂H₅O* → C₂H₄O + H*", "doubts": ["Some of these results are doubtful; see the notes after them."], "note": "In r²SCAN+rVV10 its top is crossed far faster than this, and the rate is set by the escape of what leaves.", "reaction_energy_with_the_by_product_adsorbed_eV": {"r²SCAN+rVV10": -0.02, "rev-vdW-DF2": -0.02, "optB88-vdW": 0.07, "spread": "0.09 eV"}, "reaction_energy_with_the_by_product_in_the_gas_eV": {"r²SCAN+rVV10": 1.34, "rev-vdW-DF2": 1.13, "optB88-vdW": 1.29, "spread": "0.21 eV (16%)"}, "vibrations": "calculated", "log10_rate_per_molecule_per_second": {"r²SCAN+rVV10": [3.2, 6.1, 8.0], "rev-vdW-DF2": [5.7, 8.0, 9.2], "optB88-vdW": [4.8, 7.2, 8.6], "spread": [1.9, 1.2]}, "notes_on_the_results": {"doubts": ["The layer is crowded, in that its weakest molecule gains 0.6 eV less than a lone one in r²SCAN+rVV10. Any one molecule's loss can relieve that, so a fast loss may only thin the layer."]}}}, "Al₂O₃": {"form": "a layer of C₂H₅O from EtOH, held by O–Al bonds, in place of some of the face's OH (EtOH + OH* → C₂H₅O* + H₂O)", "molecules_in_the_cell": 6, "molecules_per_nm2": 5.4, "bonds_to_the_face": {"O–Al": {"for_each_molecule": 1.5, "mean_Å": 1.82}}, "hydrogen_bonds": {"the face's O–H to its O": {"for_each_molecule": 0.3, "mean_Å": 2.09}}, "share_of_the_face_hidden_from_above": 0.85, "widest_opening_from_above_Å": 1.3, "widest_opening_with_one_missing_Å": 3.6, "face's_protons_left_in_the_cell": {"O–H": 2}, "energy_of_adding_the_first_eV": {"r²SCAN+rVV10": -0.21, "rev-vdW-DF2": -0.22, "optB88-vdW": -0.29, "HSE06-D3(BJ)": -0.25, "ωB97M-V": -0.25, "spread": "0.08 eV (38%)"}, "loss_by_heat": {"equation": "C₂H₅O* + H* → EtOH", "doubts": ["Some of these results are doubtful; see the notes after them."], "reaction_energy_with_the_by_product_in_the_gas_eV": {"r²SCAN+rVV10": 0.92, "rev-vdW-DF2": 0.75, "optB88-vdW": 0.88, "HSE06-D3(BJ)": 0.94, "ωB97M-V": 0.9, "spread": "0.19 eV (21%)"}, "vibrations": "calculated", "log10_rate_per_molecule_per_second": {"r²SCAN+rVV10": [7.3, 9.1, 10.3], "rev-vdW-DF2": [9.2, 11.3], "optB88-vdW": [9.3, 10.5], "HSE06-D3(BJ)": [7.1, 9.0, 10.2], "ωB97M-V": [7.3, 9.1, 10.1]}, "notes_on_the_results": {"doubts": ["The step C₂H₅O* + H* → EtOH uses up a cell's 2 remaining acidic H, so by itself it can take at most 2 of its 6 molecules, and only thins the layer.", "The layer is crowded, in that its weakest molecule gains 0.3 eV less than a lone one in r²SCAN+rVV10. Any one molecule's loss can relieve that, so a fast loss may only thin the layer."]}}, "loss_by_H₂": {"equation": "C₂H₅O* + H₂ → EtOH + H*", "doubts": ["Some of these results are doubtful; see the notes after them."], "reaction_energy_with_the_by_product_in_the_gas_eV": {"r²SCAN+rVV10": 2.09, "rev-vdW-DF2": 1.94, "optB88-vdW": 2.14, "HSE06-D3(BJ)": 1.91, "ωB97M-V": 2.12, "spread": "0.23 eV (11%)"}, "vibrations": "calculated", "log10_rate_per_molecule_per_second": {"r²SCAN+rVV10": [-16.8, -12.0, -8.8], "rev-vdW-DF2": [-15.0, -10.7, -8.2], "optB88-vdW": [-17.3, -12.4, -9.2], "HSE06-D3(BJ)": [-14.8, -10.9, -8.5], "ωB97M-V": [-17.1, -12.5, -9.8], "spread": [1.8, 1.6]}, "notes_on_the_results": {"doubts": ["The layer is crowded, in that its weakest molecule gains 0.3 eV less than a lone one in r²SCAN+rVV10. Any one molecule's loss can relieve that, so a fast loss may only thin the layer."]}}}}, "precursor_on_a_full_layer": {"Ru(0001)": {"note": "These take the layer as given, though r²SCAN+rVV10 doesn't show it to stay at 150 or 250 or 350 °C.", "doubts": ["Some of these results are doubtful; see the notes after them."], "whole_molecule": {"held_by": "no bond or hydrogen bond, going by distances", "shortest_distances_Å": {"its O to an inhibitor's H": 2.62}, "height_of_its_Ru_above_the_undisturbed_layer's_highest_heavy_atom_Å": 2.7, "bader_charge_of_the_bound_molecule_e": -0.02, "binding_energy_eV": {"r²SCAN+rVV10": -0.47, "rev-vdW-DF2": -0.37, "optB88-vdW": -0.57, "spread": "0.20 eV (43%)"}, "vibrations": "estimated", "desorption": {"log10_rate_constant_per_second": {"r²SCAN+rVV10": ["at once", "at once", "at once"], "rev-vdW-DF2": ["at once", "at once", "at once"], "optB88-vdW": [12.1, "at once", "at once"]}}}, "fastest_reaction_by_r²SCAN+rVV10_at_250_C": {"equation": "Ru(tmm)(CO)₃ → C₇H₅O₃Ru* + H*, by C–H scission", "doubts": ["Some of these results are doubtful; see the notes after them."], "sort": "scission of one of its C–H bonds", "lengths_at_its_top_Å": {"C–H, parting": 1.68}, "reaction_energy_eV": {"r²SCAN+rVV10": 0.02, "rev-vdW-DF2": 0.45, "optB88-vdW": 0.33, "spread": "0.43 eV"}, "vibrations": "estimated", "log10_prefactor_per_second_at_250_C": 11.9, "notes_on_the_results": {"doubts": ["By r²SCAN+rVV10 at 250 °C its H could return within a second, so its rate holds only if that H is carried off.", "Its saddle wasn't followed down to the reactants and the products.", "The search moved inhibitors by up to 2.1 Å across the face, and the energies include that. No barrier to those moves was calculated, so the layer may block more than this shows."]}}, "notes_on_the_results": {"doubts": ["The whole precursor also has a lower state between the inhibitors. In r²SCAN+rVV10 it lies at -0.81 eV from the gas, and a held structure on that way in at +1.64. The rates don't wait in it, and so may be too high where it's cool."]}}, "Al₂O₃": {"note": "These take the layer as given, though r²SCAN+rVV10 doesn't show it to stay at 150 or 250 or 350 °C.", "cell": "1.11 nm², with 147 atoms in the slab and its layer, 1×1 k-points and a cutoff of 540 eV", "whole_molecule": {"held_by": "no bond or hydrogen bond, going by distances", "shortest_distances_Å": {"its O to an inhibitor's H": 2.47}, "height_of_its_Ru_above_the_undisturbed_layer's_highest_heavy_atom_Å": 1.3, "bader_charge_of_the_bound_molecule_e": -0.02, "binding_energy_eV": {"r²SCAN+rVV10": -0.57, "rev-vdW-DF2": -0.47, "optB88-vdW": -0.75, "HSE06-D3(BJ)": -0.55, "ωB97M-V": -0.66, "spread": "0.28 eV (49%)"}, "vibrations": "estimated", "desorption": {"log10_rate_constant_per_second": {"r²SCAN+rVV10": [12.1, "at once", "at once"], "rev-vdW-DF2": ["at once", "at once", "at once"], "optB88-vdW": [9.9, 11.4, 12.4], "HSE06-D3(BJ)": [12.4, "at once", "at once"], "ωB97M-V": [11.1, 12.3, "at once"]}}}, "fastest_reaction_by_r²SCAN+rVV10_at_250_C": {"equation": "[C₂H₅O]* + Ru(tmm)(CO)₃ → [C₂H₅O]Ru(tmm)(CO)₂* + CO, where the inhibitor's group is in square brackets", "doubts": ["Its by-product was started where a simple model of dispersion holds it well, so it may bind more strongly elsewhere on the surface."], "sort": "an attack at a lone pair of the inhibitor's O", "lengths_at_its_top_Å": {"Ru–C, parting": 3.13, "Ru–O, forming": 3.62}, "reaction_energy_with_the_by_product_in_the_gas_eV": {"r²SCAN+rVV10": 1.46, "rev-vdW-DF2": 1.69, "optB88-vdW": 1.32, "HSE06-D3(BJ)": 1.59, "ωB97M-V": 1.08, "spread": "0.61 eV (42%)"}, "desorption_barrier_of_the_by_product_eV": {"r²SCAN+rVV10": 0.16, "rev-vdW-DF2": 0.14, "optB88-vdW": 0.21, "HSE06-D3(BJ)": 0.16, "ωB97M-V": 0.17, "spread": "0.07 eV (44%)"}, "vibrations": "estimated", "log10_prefactor_per_second_at_250_C": 13.2}}}, "precursor_on_a_layer_with_one_molecule_missing": {"Ru(0001)": {"note": "These take the layer as given, though r²SCAN+rVV10 doesn't show it to stay at 150 or 250 or 350 °C.", "whole_molecule": {"held_by": "no bond or hydrogen bond, going by distances", "shortest_distances_Å": {"its O to an inhibitor's H": 2.68}, "height_of_its_Ru_above_the_undisturbed_layer's_highest_heavy_atom_Å": 3.0, "bader_charge_of_the_bound_molecule_e": -0.01, "binding_energy_eV": {"r²SCAN+rVV10": -0.42, "rev-vdW-DF2": -0.33, "optB88-vdW": -0.53, "spread": "0.20 eV (48%)"}, "vibrations": "estimated", "desorption": {"log10_rate_constant_per_second": {"r²SCAN+rVV10": ["at once", "at once", "at once"], "rev-vdW-DF2": ["at once", "at once", "at once"], "optB88-vdW": [12.6, "at once", "at once"]}}}, "other_reactions": [{"equation": "Ru(tmm)(CO)₃ → C₇H₅O₃Ru* + H*, by C–H scission", "doubts": ["Its product was made from a whole precursor that had reached the metal, by moving one H atom, and no path to that form was searched.", "Some of these results are doubtful; see the notes after them."], "notes_on_the_results": {"doubts": ["The search moved inhibitors by up to 1.6 Å across the face, and the energies include that. No barrier to those moves was calculated, so the layer may block more than this shows."]}}], "notes_on_the_results": {"doubts": ["The whole precursor binds more strongly once it has entered between the inhibitors, which is listed as a reaction."]}}, "Al₂O₃": {"note": "These take the layer as given, though r²SCAN+rVV10 doesn't show it to stay at 150 or 250 or 350 °C.", "cell": "1.11 nm², with 141 atoms in the slab and its layer, 1×1 k-points and a cutoff of 540 eV", "doubts": ["Some of these results are doubtful; see the notes after them."], "whole_molecule": {"held_by": "bonding of its O to the face's Al", "shortest_distances_Å": {"its O to the face's Al": 2.31}, "height_of_its_Ru_above_the_undisturbed_layer's_highest_heavy_atom_Å": 1.2, "bader_charge_of_the_bound_molecule_e": -0.02, "binding_energy_eV": {"r²SCAN+rVV10": -0.75, "rev-vdW-DF2": -0.66, "optB88-vdW": -0.94, "HSE06-D3(BJ)": -0.75, "ωB97M-V": -0.79, "spread": "0.28 eV (37%)"}, "vibrations": "estimated", "desorption": {"log10_prefactor_per_second_at_250_C": 16.7, "log10_rate_constant_per_second": {"r²SCAN+rVV10": [9.0, 10.5, 11.5], "rev-vdW-DF2": [10.0, 11.3, 12.2], "optB88-vdW": [6.7, 8.7, 10.0], "HSE06-D3(BJ)": [8.9, 10.4, 11.4], "ωB97M-V": [8.5, 10.1, 11.2], "spread": [3.3, 2.2]}}}, "other_reactions": [{"equation": "O–H* + Ru(tmm)(CO)₃ → O–Ru(CO)₃(tmm·H)*", "doubts": ["Some of these results are doubtful; see the notes after them."], "notes_on_the_results": {"doubts": ["At 250 °C its product mostly falls back.", "Other bonds changed too, or an inhibitor was pushed up, and the energies include that."]}}], "notes_on_the_results": {"doubts": ["D3's coefficients for Ru switch near these structures, by a step of about 0.12 eV for each such atom, so HSE06-D3(BJ)'s values are less sure."]}}}, "comparison": {"about": "These are calculated steps on ideal slabs, and no forecast of whether or where a film grows, even where the methods agree. A rule that we built on such steps called 22 of 50 published cases of selective deposition rightly (44%), where always saying “no selectivity” gets 25. What follows comes from the same states as the rates above. The precursor's uptake is how often an empty site gains it for at least a second. Where the bound molecule stays that long, every collision is assumed to count, less any that a calculated saddle before that state turns back. Otherwise it's the collisions times the chance of its likeliest reaction that leaves its central atom there. It has a range where a product can fall back or carry that atom off, or where the whole molecule, if it ignored its neighbours, would fill most sites but leaves within a second, as the further step that uses that state up takes a second or no time. Where r²SCAN+rVV10 has a by-product leave within that second, its calculated exit is the further step, and gives no range. By our own criterion the inhibitor stays where a lone molecule takes the layer's form within 100 s at 100 Pa, and then can't return to the gas within a second. A form that loses an H to a metal, or an acidic one to a bare metallic nitride's N or a metal's adsorbed O (whose hop to the metal is assumed), stays instead unless it's over 0.2 eV uphill in free energy, with that H adsorbed or gone as H₂ at 0.1 Pa, and always where we lack the H's energy. The layer is then taken to be complete, unless heat removes one of its molecules, or takes one over the top of a scission on a metal (other than a β hydrogen's), within a second, which may only thin it, and the precursor then has no rate. Nor has it where a form that wouldn't last crosses such a top, or loses one of two fragments other than H, sooner than it returns to the gas. Otherwise, where no form stays the surface is taken to be clean, though a few molecules may still break there, and where only another form does, whose layer wasn't calculated, the precursor has no rate. A layer is full by our own cut-off on what a further molecule gains, and a missing molecule's site is as it was before the inhibitor came. Further bonds, cross-links and reactions of a molecule's leftover ligands are left out, and only a few sorts of loss were searched. A form that has given off a by-product is assumed not to return, though on a hydroxylated oxide it might, by taking a neighbouring OH's proton.", "the_inhibitor's_fate": {"Ru(0001)": {"r²SCAN+rVV10": ["thins or decomposes", "thins or decomposes", "thins or decomposes"], "rev-vdW-DF2": ["thins or decomposes", "thins or decomposes", "thins or decomposes"], "optB88-vdW": ["thins or decomposes", "thins or decomposes", "thins or decomposes"]}, "Al₂O₃": {"r²SCAN+rVV10": ["is thinned by heat", "is thinned by heat", "is thinned by heat"], "rev-vdW-DF2": ["is thinned by heat", "is thinned by heat", "is thinned by heat"], "optB88-vdW": ["is thinned by heat", "is thinned by heat", "is thinned by heat"], "HSE06-D3(BJ)": ["is thinned by heat", "is thinned by heat", "is thinned by heat"], "ωB97M-V": ["is thinned by heat", "is thinned by heat", "is thinned by heat"]}}, "log10_of_the_precursor's_uptake_on_Ru(0001)_over_that_on_Al₂O₃": {"without the inhibitor": {"r²SCAN+rVV10": ["8.6 to 10.9", "8.0 to 10.0", "7.6 to 10.6"], "rev-vdW-DF2": ["9.8 to 13.6", "9.0 to 12.2", "8.5 to 12.0"], "optB88-vdW": ["6.6 to 9.9", "6.4 to 9.1", "6.3 to 9.5"], "spread": [3.7, 3.1]}}, "at_250_C": {"the inhibitor": "By r²SCAN+rVV10, on Ru(0001) the inhibitor thins or decomposes, and on Al₂O₃ it is thinned by heat. On Ru(0001) the layer's form lasts only if the H that it loses is carried off. On Ru(0001) heat removes a better-held molecule of the layer in about 10^-6 s (C₂H₅O* → C₂H₄O + H*, +1.3 eV). What that leaves can differ from the calculated gap. On Al₂O₃ heat removes a better-held molecule of the layer in about 10^-9 s (C₂H₅O* + H* → EtOH, +0.9 eV), but that uses up the acidic H, and so only thins it. What that leaves can differ from the calculated gap.", "without the inhibitor": "By r²SCAN+rVV10, on Ru(0001) the precursor binds by 4.2 eV and stays, and is assumed to be taken up at every collision, which is an upper limit, as any barrier on its way in is left out. On Ru(0001) its bound state already has a bond far longer than in the gas, and so is partly reacted. On Al₂O₃ the precursor is taken up by reacting (O–H* + Ru(tmm)(CO)₃ → O–Ru(CO)₃(tmm·H)* (one of its paths)), at about 10^-6 s⁻¹, or at about 10^-4 s⁻¹ if the product of another path (O–H* + Ru(tmm)(CO)₃ → O–Ru(CO)₃(tmm·H)* (one of its paths)), which can fall back, is used up at once. Its calculated uptake is at least tenfold faster on Ru(0001) by all 3 methods."}}}